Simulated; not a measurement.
{"series": "AlN with 16 X on cation sites, in a cell of 48 formula units, as a film at -1% strain", "what_changes": "the element X", "about": "These values are gathered from the members' own records, and the series may have further members that aren't given here. A pair of members is compared in the methods that have both. The methods disagree on it if two put it in opposite orders, each by more than any stated margin, and it's otherwise too close to tell if one is within that margin. Signs are counted likewise. A percentage is null where the mean size is within the margin. Agreement between methods doesn't show that they're right.", "quantities": [{"quantity": "the wurtzite phase's gap, in eV", "methods_and_checks": ["DFT, from structures that the learned potential PET-MAD proposed. Each semilocal functional has its own relaxations, and any other method is a single point on those of r²SCAN+rVV10. A film is a bulk cell, strained from its own composition's stress-free wurtzite phase. The gap counts a defect's level. The nearest checks against measurements follow. The HSE06 gap, against AlScN, AlBN, AlYN and ZnMgO films: 12% off on 13 values (mark 10%); the changes are 39% off; 7 of 8 go the right way. This missed our marks."], "members": [{"member": "Sc", "r²SCAN+rVV10": 3.87, "r²SCAN": 3.89, "PBEsol": 3.41, "LDA": 3.37, "HSE06": 4.79}, {"member": "Y", "r²SCAN+rVV10": 3.22, "r²SCAN": 3.25, "PBEsol": 2.72, "LDA": 2.78, "HSE06": 3.96}, {"member": "Gd", "r²SCAN+rVV10": 3.01, "r²SCAN": 3.04, "PBEsol": 2.52, "LDA": 2.6, "HSE06": 3.72}, {"member": "La", "r²SCAN+rVV10": 2.19, "r²SCAN": 2.21, "PBEsol": 1.76, "LDA": 1.8, "HSE06": 2.95}, {"member": "Lu", "r²SCAN+rVV10": 3.61, "r²SCAN": 3.63, "PBEsol": 3.07, "LDA": 3.2, "HSE06": 4.35}, {"member": "In", "r²SCAN+rVV10": 2.46, "r²SCAN": 2.47, "PBEsol": 1.98, "LDA": 2.15, "HSE06": 3.25}], "agreement": {"margin": 0.03, "all methods": {"on_each_member's_sign": {"agree": 6, "disagree": 0}, "on_each_pair's_order": {"agree": 15, "disagree": 0}}, "r²SCAN against r²SCAN+rVV10": {"on_each_member's_sign": {"agree": 6, "disagree": 0}, "on_each_pair's_order": {"agree": 15, "disagree": 0}, "mean_difference": 0.0217, "mean_absolute_difference_as_percent_of_the_mean_size": 0.7, "mean_absolute_difference_in_changes_between_members_as_percent_of_their_mean_size": 1.1}, "PBEsol against r²SCAN+rVV10": {"on_each_member's_sign": {"agree": 6, "disagree": 0}, "on_each_pair's_order": {"agree": 15, "disagree": 0}, "mean_difference": -0.483, "mean_absolute_difference_as_percent_of_the_mean_size": 15.8, "mean_absolute_difference_in_changes_between_members_as_percent_of_their_mean_size": 5.6}, "LDA against r²SCAN+rVV10": {"on_each_member's_sign": {"agree": 6, "disagree": 0}, "on_each_pair's_order": {"agree": 15, "disagree": 0}, "mean_difference": -0.41, "mean_absolute_difference_as_percent_of_the_mean_size": 13.4, "mean_absolute_difference_in_changes_between_members_as_percent_of_their_mean_size": 9.1}, "HSE06 against r²SCAN+rVV10": {"on_each_member's_sign": {"agree": 6, "disagree": 0}, "on_each_pair's_order": {"agree": 15, "disagree": 0}, "mean_difference": 0.777, "mean_absolute_difference_as_percent_of_the_mean_size": 25.4, "mean_absolute_difference_in_changes_between_members_as_percent_of_their_mean_size": 10.1}}}, {"quantity": "the barrier to uniform reversal by the layered hexagonal structure, in meV per formula unit", "methods_and_checks": ["DFT, from structures that the learned potential PET-MAD proposed. Each semilocal functional has its own relaxations, and any other method is a single point on those of r²SCAN+rVV10. A film is a bulk cell, strained from its own composition's stress-free wurtzite phase. A barrier is its top over the starting state, so it leaves out the larger climb from any lower structure on the way. Barriers have no measured values. The nearest checks against measurements follow, for r²SCAN+rVV10. The steepest slope of a uniform reversal's energy against its polarisation, in stress-free cells, against alloy films' coercive fields: 4.0 times as large on 9 values (mark 50%). This missed our marks. In clamped AlScN it's 6 times. Films switch by nuclei and moving walls. That slope's relative changes, against those of coercive fields: the changes are 39% off; 12 of 14 go the right way. This met our marks."], "members": [{"member": "Sc", "r²SCAN+rVV10": 299.1, "r²SCAN": 310.7, "PBEsol": 253.0, "LDA": 246.0, "HSE06": 296.8}, {"member": "Y", "r²SCAN+rVV10": 387.5, "r²SCAN": 384.6, "PBEsol": 352.2, "LDA": 364.7, "HSE06": 377.1}, {"member": "Gd", "r²SCAN+rVV10": 424.8, "r²SCAN": 415.5, "PBEsol": 394.2, "LDA": 411.1, "HSE06": 415.9}, {"member": "La", "note": "No value, as the reversed state had 1 of its 24 columns turn back."}, {"member": "Lu", "r²SCAN+rVV10": 384.9, "r²SCAN": 389.3, "PBEsol": 346.7, "LDA": 353.4, "HSE06": 397.7}, {"member": "In", "r²SCAN+rVV10": 590.6, "r²SCAN": 583.1, "PBEsol": 561.0, "LDA": 584.1, "HSE06": 582.6}], "agreement": {"margin": 2.0, "all methods": {"on_each_member's_sign": {"agree": 5, "disagree": 0}, "on_each_pair's_order": {"agree": 9, "disagree": 1}}, "r²SCAN against r²SCAN+rVV10": {"on_each_member's_sign": {"agree": 5, "disagree": 0}, "on_each_pair's_order": {"agree": 9, "disagree": 1}, "mean_difference": -0.74, "mean_absolute_difference_as_percent_of_the_mean_size": 1.7, "mean_absolute_difference_in_changes_between_members_as_percent_of_their_mean_size": 8.6}, "PBEsol against r²SCAN+rVV10": {"on_each_member's_sign": {"agree": 5, "disagree": 0}, "on_each_pair's_order": {"agree": 10, "disagree": 0}, "mean_difference": -36.0, "mean_absolute_difference_as_percent_of_the_mean_size": 8.6, "mean_absolute_difference_in_changes_between_members_as_percent_of_their_mean_size": 6.5}, "LDA against r²SCAN+rVV10": {"on_each_member's_sign": {"agree": 5, "disagree": 0}, "on_each_pair's_order": {"agree": 10, "disagree": 0}, "mean_difference": -25.5, "mean_absolute_difference_as_percent_of_the_mean_size": 6.1, "mean_absolute_difference_in_changes_between_members_as_percent_of_their_mean_size": 17.8}, "HSE06 against r²SCAN+rVV10": {"on_each_member's_sign": {"agree": 5, "disagree": 0}, "on_each_pair's_order": {"agree": 9, "disagree": 1}, "mean_difference": -3.36, "mean_absolute_difference_as_percent_of_the_mean_size": 2.0, "mean_absolute_difference_in_changes_between_members_as_percent_of_their_mean_size": 8.5}}}, {"quantity": "the barrier on the lowest free path found, in meV per formula unit", "methods_and_checks": ["DFT, from structures that the learned potential PET-MAD proposed. Each semilocal functional has its own relaxations, and any other method is a single point on those of r²SCAN+rVV10. A film is a bulk cell, strained from its own composition's stress-free wurtzite phase. A barrier is its top over the starting state, so it leaves out the larger climb from any lower structure on the way. On a free path the rows of atoms needn't reverse in step, so its barrier depends on the cell's size. The main method is r²SCAN+rVV10. The other methods have only the saddle that is highest in the main one. Barriers have no measured values. The nearest checks against measurements follow, for r²SCAN+rVV10. The steepest slope of a uniform reversal's energy against its polarisation, in stress-free cells, against alloy films' coercive fields: 4.0 times as large on 9 values (mark 50%). This missed our marks. In clamped AlScN it's 6 times. Films switch by nuclei and moving walls. That slope's relative changes, against those of coercive fields: the changes are 39% off; 12 of 14 go the right way. This met our marks."], "members": [{"member": "Sc", "r²SCAN+rVV10": 66.5, "r²SCAN": 63.1, "PBEsol": 65.1, "LDA": 67.3, "HSE06": 62.0}, {"member": "Y", "r²SCAN+rVV10": 23.6, "r²SCAN": 18.8, "PBEsol": 28.0, "LDA": 30.5, "HSE06": 17.5}, {"member": "Gd", "r²SCAN+rVV10": 23.7, "r²SCAN": 20.7, "PBEsol": 23.5, "LDA": 25.5, "HSE06": 17.9}, {"member": "La", "note": "No value, for a reason that its own record gives."}, {"member": "Lu", "r²SCAN+rVV10": 53.4, "r²SCAN": 49.3, "PBEsol": 52.8, "LDA": 56.6, "HSE06": 43.0}, {"member": "In", "r²SCAN+rVV10": 97.5, "r²SCAN": 90.8, "PBEsol": 96.1, "LDA": 101.9, "HSE06": 89.8}], "agreement": {"margin": 2.0, "all methods": {"on_each_member's_sign": {"agree": 5, "disagree": 0}, "on_each_pair's_order": {"agree": 9, "disagree": 0, "too_close_to_tell": 1}}, "r²SCAN against r²SCAN+rVV10": {"on_each_member's_sign": {"agree": 5, "disagree": 0}, "on_each_pair's_order": {"agree": 9, "disagree": 0, "too_close_to_tell": 1}, "mean_difference": -4.4, "mean_absolute_difference_as_percent_of_the_mean_size": 8.3, "mean_absolute_difference_in_changes_between_members_as_percent_of_their_mean_size": 4.6}, "PBEsol against r²SCAN+rVV10": {"on_each_member's_sign": {"agree": 5, "disagree": 0}, "on_each_pair's_order": {"agree": 9, "disagree": 0, "too_close_to_tell": 1}, "mean_difference": 0.16, "mean_absolute_difference_as_percent_of_the_mean_size": 3.0, "mean_absolute_difference_in_changes_between_members_as_percent_of_their_mean_size": 6.7}, "LDA against r²SCAN+rVV10": {"on_each_member's_sign": {"agree": 5, "disagree": 0}, "on_each_pair's_order": {"agree": 9, "disagree": 0, "too_close_to_tell": 1}, "mean_difference": 3.42, "mean_absolute_difference_as_percent_of_the_mean_size": 6.5, "mean_absolute_difference_in_changes_between_members_as_percent_of_their_mean_size": 7.8}, "HSE06 against r²SCAN+rVV10": {"on_each_member's_sign": {"agree": 5, "disagree": 0}, "on_each_pair's_order": {"agree": 9, "disagree": 0, "too_close_to_tell": 1}, "mean_difference": -6.9, "mean_absolute_difference_as_percent_of_the_mean_size": 13.0, "mean_absolute_difference_in_changes_between_members_as_percent_of_their_mean_size": 7.2}}}, {"quantity": "the polarisation that reverses by the layered hexagonal structure, in μC/cm²", "methods_and_checks": ["DFT, from structures that the learned potential PET-MAD proposed. Each semilocal functional has its own relaxations, and any other method is a single point on those of r²SCAN+rVV10. A film is a bulk cell, strained from its own composition's stress-free wurtzite phase. The nearest checks against measurements follow, for r²SCAN+rVV10. The polarisation, against the remanent one of AlScN, AlBN, AlYN, AlGdN, GaScN and ZnMgO films: 7% off on 15 values (mark 10%); the changes are 37% off; 6 of 6 go the right way. This met our marks."], "members": [{"member": "Sc", "r²SCAN+rVV10": 117.2, "r²SCAN": 117.7, "PBEsol": 115.6, "LDA": 116.3}, {"member": "Y", "r²SCAN+rVV10": 111.6, "r²SCAN": 111.6, "PBEsol": 110.5, "LDA": 112.0}, {"member": "Gd", "r²SCAN+rVV10": 113.8, "r²SCAN": 113.4, "PBEsol": 112.7, "LDA": 114.6}, {"member": "La", "note": "No value, as the reversed state had 1 of its 24 columns turn back."}, {"member": "Lu", "r²SCAN+rVV10": 115.1, "r²SCAN": 115.1, "PBEsol": 114.2, "LDA": 115.8}, {"member": "In", "r²SCAN+rVV10": 130.3, "r²SCAN": 129.8, "PBEsol": 130.1, "LDA": 132.5}], "agreement": {"margin": 0.3, "all methods": {"on_each_member's_sign": {"agree": 5, "disagree": 0}, "on_each_pair's_order": {"agree": 10, "disagree": 0}}, "r²SCAN against r²SCAN+rVV10": {"on_each_member's_sign": {"agree": 5, "disagree": 0}, "on_each_pair's_order": {"agree": 10, "disagree": 0}, "mean_difference": -0.08, "mean_absolute_difference_as_percent_of_the_mean_size": 0.2, "mean_absolute_difference_in_changes_between_members_as_percent_of_their_mean_size": 5.9}, "PBEsol against r²SCAN+rVV10": {"on_each_member's_sign": {"agree": 5, "disagree": 0}, "on_each_pair's_order": {"agree": 10, "disagree": 0}, "mean_difference": -0.98, "mean_absolute_difference_as_percent_of_the_mean_size": 0.8, "mean_absolute_difference_in_changes_between_members_as_percent_of_their_mean_size": 7.4}, "LDA against r²SCAN+rVV10": {"on_each_member's_sign": {"agree": 5, "disagree": 0}, "on_each_pair's_order": {"agree": 10, "disagree": 0}, "mean_difference": 0.64, "mean_absolute_difference_as_percent_of_the_mean_size": 0.9, "mean_absolute_difference_in_changes_between_members_as_percent_of_their_mean_size": 16.2}}}]}